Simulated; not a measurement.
{"formula": "Rb2VI5Br", "space_group": "Fmm2", "property": "magnetic ground state among collinear orders", "method": {"name": "r²SCAN+U+rVV10 (U = 1 eV on V)", "program": "dft", "known_error": "On oxides and halides with a U in our tests, it told rightly whether a magnet has a net moment or is an antiferromagnet in 158 of 184, missed measured ordered moments by 0.3 μB on average, and gave an order to 10 of 11 that really have none. Its competing phases and elements may have used any of our builds. Put on one zero, their energies agreed within 0.13 meV per atom in nine of ten, but about one magnetic run in fifty ended in another state."}, "notes": ["The moments are spins alone, and a site's is that within a sphere whose radius is about 0.4 of its atom's shortest bond.", "A label such as I1 counts that element's sites, in the structure's order.", "The values with spin–orbit coupling rest on a further run, with no atom moved and the spins started along c. All the others leave it out.", "With a U, an order of the d orbitals can distort a crystal far more than it really does."], "caution": "Some of these results are doubtful; see the notes after them.", "values": {"magnetic_order": "antiferromagnetic", "kind_of_order_is_decided_in_this_method": false, "net_moment_μB_per_formula_unit": 0.0, "site_moments_μB": {"V": [1.66, -1.66], "I1": [0.21, -0.21], "I3": [0.13, -0.13], "I2": [0.03, -0.03], "Br": [0.07, -0.07]}, "with_spin_orbit": {"sizes_of_spin_moments_μB": {"V": 1.73, "I": {"from": 0.03, "to": 0.17}}}, "without_it_on_the_same_k_points": {"sizes_of_spin_moments_μB": {"V": 1.66, "I": {"from": 0.03, "to": 0.21}}}, "list_of_orders": [{"order": "parallel spins", "energy_meV_per_magnetic_atom": 0}, {"order": "the ground state's order (spins opposed in half of the V–V pairs at 7.65 Å)", "energy_meV_per_magnetic_atom": 3.0}, {"order": "spins opposed in 3/4 of the V–V pairs at 7.65 Å (1.3 μB on V)", "energy_meV_per_magnetic_atom": 6.4}, {"order": "spins opposed in all of the V–V pairs at 7.65 Å (1.3 μB on V)", "energy_meV_per_magnetic_atom": 8.8}]}, "structure": {"cell": {"a": 11.199, "b": 11.93, "c": 10.129}, "sites": [["Rb", "8b", 0.25, 0.25, 0], ["V", "4a", 0, 0, 0.2355], ["I", "4a", 0, 0, 0.51], ["I", "8c", 0, 0.2323, 0.249], ["I", "8d", 0.2469, 0, 0.2518], ["Br", "4a", 0, 0, 0.9974]], "relaxed_in": "r²SCAN+U+rVV10 (U = 1 eV on V)", "starting_structure": "a calculated one from the Alexandria database"}, "ground_state": {"method": "r²SCAN+U+rVV10", "program": "dft", "energy_above_hull_meV_per_atom": 68}, "notes_on_the_results": {"notes": ["By their coarse meshes of k-points, the list's energies can be several meV off.", "The crystal's relaxation began in space group I4mm with 9 atoms in the primitive cell, and didn't keep that symmetry.", "The magnetic order is undecided, since the orders that were compared may have ended in different structures or states. The values are for the one that ends lowest. Spins are parallel out to 7.55 Å, and opposed in all of the V–V pairs at 7.82 Å and in all at 8.18 Å. The spins form alternating (010) layers, 6.0 Å apart. In the usual tetragonal axes of the undistorted crystal, they are (110) layers.", "This is the lowest state found from five collinear starts. The list's distances and energies, per V, are from rougher runs with fewer k-points, on the structure relaxed from parallel spins. With the two compared states relaxed and with the full k-points, this state lies 22 meV per V below parallel spins. The list leaves out the state without moments, which lies at +907.", "This order ends lower than in the list, after a relaxation that strains the crystal by up to 4.8% and shifts atoms by up to 0.12 Å.", "The spins lie far apart for so large a coupling. So the final difference probably comes from a distortion or a state that only one of the orders reached.", "The electrons with a U may settle in several states, and this is the lowest that a search found in this cell. The orbitals with a U have less symmetry than the starting structure, and the atoms were free to follow.", "The crystal comes out as a metal with its U, which suits insulators: a U favours moments, and an order of charges or orbitals that would open a gap can be missed.", "Spin–orbit coupling takes the ground state's density of states at the Fermi level from 0.40 to 0.62 per eV per atom. So large a change may come from a sharp peak, and is then unreliable."]}}